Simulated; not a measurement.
{"formula": "NaSr2CeS4", "space_group": "P2/m", "property": "relaxed structure and formation energy", "method": {"name": "r²SCAN+rVV10", "program": "dft"}, "notes": ["A learned potential took the relaxation's first steps, and DFT finished it. No distortion of lower symmetry was looked for, except any that an order of spins or orbitals brings, so the crystal may be unstable against one.", "The hull is built from a list of measured and predicted phases of these elements, in the same method. Most of those were relaxed by a learned potential and then loosely by DFT, which in a few left the potential's cell as it was.", "A label such as Sr1 counts that element's sites, in the structure's order.", "The formation energy is relative to bcc Na, fcc Sr (ferromagnetic in r²SCAN+rVV10, unlike the real metal; the moments lower that metal by about 8 meV per Sr atom), fcc Ce and orthorhombic S₈.", "Our list of phases has no other structure of this formula, so none was compared.", "r²SCAN leaves the 4f electron of trivalent Ce at the Fermi level, which can make an insulator a metal. A partly filled 4f shell has several states in r²SCAN, and a calculation can end in one that is up to 0.1 eV per atom above the lowest.", "Its gap is called direct or indirect in the zone of the magnetic cell, which is twice as large as the crystal's primitive cell and folds its bands.", "Beside the open 4f shell of trivalent Ce, Eu or Yb, the gap in r²SCAN+rVV10 usually opens at the 4f levels, and was 4 to 8 times too narrow in our tests on five oxides.", "r²SCAN+rVV10 can choose the wrong magnetic order, or give one to a crystal that really has none.", "The moment on Ce is the spin alone, without the orbital moment, which opposes the spin and is usually larger."], "caution": "Some of these results are doubtful; see the notes after them.", "structure": {"cell": {"a": 7.176, "b": 4.208, "c": 7.204, "beta": 108.84}, "sites": [["Na", "1a", 0, 0, 0], ["Sr", "1f", 0, 0.5, 0.5], ["Sr", "1g", 0.5, 0, 0.5], ["Ce", "1e", 0.5, 0.5, 0], ["S", "2m", 0.2575, 0, 0.7617], ["S", "2n", 0.2582, 0.5, 0.244]], "relaxed_in": "r²SCAN+rVV10", "before_relaxation": {"source": "a calculated one from the Alexandria database", "space_group": "P2/m", "cell": {"a": 7.222, "b": 4.223, "c": 7.231, "beta": 108.81}, "sites": [["Na", "1a", 0, 0, 0], ["Sr", "1f", 0, 0.5, 0.5], ["Sr", "1g", 0.5, 0, 0.5], ["Ce", "1e", 0.5, 0.5, 0], ["S", "2m", 0.2596, 0, 0.7629], ["S", "2n", 0.2608, 0.5, 0.2428]]}}, "values": {"formation_energy_eV_per_atom": -2.253, "energy_above_hull_meV_per_atom": 30, "cohesive_energy_eV_per_atom": 4.96, "band_gap_eV": 0.56, "gap_is_direct": true, "least_direct_gap_eV": 0.56, "density_g_per_cm3": 3.76, "volume_Å3_per_atom": 25.73, "magnetic_order": "antiferromagnetic", "kind_of_order_is_decided_in_this_method": false, "net_moment_μB_per_formula_unit": 0.0, "dimensions_of_bonding": 3, "is_polar": false, "nearest_neighbours_Å": {"Ce–S": 2.84, "Na–S": 2.9, "Sr–S": 2.95}, "neighbours": {"Na": "6 S (2 at 2.90 and 4 at 2.97 Å) [NaS₆ octahedron]", "Sr1": "6 S (2 at 3.01 and 4 at 3.02 Å) [SrS₆ octahedron]", "Sr2": "6 S (2 at 2.95 and 4 at 2.96 Å) [SrS₆ octahedron]", "Ce": "6 S (2 at 2.84 and 4 at 2.91 Å) [CeS₆ octahedron]", "S1": "1 Na at 2.90 Å, 2 Ce at 2.91 Å and 3 Sr (1 at 2.95 and 2 at 3.02 Å)", "S2": "1 Ce at 2.84 Å, 3 Sr (2 at 2.96 and 1 at 3.01 Å) and 2 Na at 2.97 Å"}, "lowest_mixture_of_other_formulas": [{"formula": "SrS", "space_group": "Fm-3m", "share_of_atoms": 0.5, "formation_energy_eV_per_atom": -2.489, "structure_is_from": "the Materials Project"}, {"formula": "NaCeS2", "space_group": "R-3m", "share_of_atoms": 0.5, "formation_energy_eV_per_atom": -2.076, "structure_is_from": "the Materials Project"}], "energy_above_that_mixture_meV_per_atom": 30}, "notes_on_the_results": {"notes": ["Through its 6 S, Na shares edges with 2 Na, 6 Sr and 4 Ce, and corners with 6 Sr. Through its 6 S, Sr1 shares edges with 4 Na, 6 Sr and 2 Ce, and corners with 6 Ce. Through its 6 S, Sr2 shares edges with 2 Na, 6 Sr and 4 Ce, and corners with 6 Na. Through its 6 S, Ce shares edges with 4 Na, 6 Sr and 2 Ce, and corners with 6 Sr.", "The magnetic order is undecided, since the states that were compared may fill their orbitals differently."], "on_the_method": {"known_error": "On compounds with a large volume per atom in our tests, it missed measured formation enthalpies by 0.06 eV per atom and volumes by 1.7% on average. Its competing phases and elements may have used any of our builds. Put on one zero, their energies agreed within 0.13 meV per atom in nine of ten, but about one magnetic run in fifty ended in another state."}}, "run_times": {"relaxation_and_ground_state": ["The learned potential PET-MAD, first guess at the structure, which DFT may not use (8 atoms): 26 s on 4 vCPUs (AMD EPYC).", "r²SCAN+rVV10 single point (8 atoms, 48 k-points, spin-polarised): 51 s on 4 vCPUs (Intel Xeon).", "r²SCAN+rVV10 single point, 13 runs (spin-polarised): from 26 s (8 atoms, 240 k-points, light settings) to 85 s (8 atoms, 420 k-points) on 16 vCPUs (Intel Xeon), summing to 11 min.", "r²SCAN+rVV10 relaxation, 2 runs (spin-polarised): 2.0 min (16 atoms, 48 k-points, 4 steps) and 2.1 min (8 atoms, 210 k-points, 5 steps) on 16 vCPUs (Intel Xeon).", "r²SCAN+rVV10 single point (8 atoms, 240 k-points, light settings): 17 s on 4 vCPUs (Intel Xeon).", "r²SCAN+rVV10 single point with band energies, 2 runs (16 atoms, 120 k-points, spin-polarised): 1.7 min (bands at 25 k-points) and 1.9 min (bands at 120 k-points) on 16 vCPUs (Intel Xeon).", "Together these used 5.0 vCPU-hours."]}}